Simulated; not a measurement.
{"formula": "Br", "space_group": "Cmce", "property": "band gap", "method": {"name": "HSE06, without phonons or spin–orbit coupling, but for the values that name the coupling", "program": "dft", "known_error": ""}, "notes": ["HSE06's band edges were sought on its k-mesh, at points where the ground state's bands lie at or near their edges, and where its own levels pointed to a narrower gap. So a place that symmetry doesn't fix is usually taken from those bands, and is only rough.", "Coordinates of k are in the reciprocal axes of the conventional cell."], "caution": "The crystal's structure or ground state is in some doubt; see the notes after the results.", "values": {"band_gap_eV": 2.51, "gap_type": "indirect", "valence_top_at": "zone-boundary point k = (0.5, 0.5, 0.5)", "conduction_bottom_at": "near k = (0, 0.05, 0)", "least_direct_gap_eV": 2.57, "least_direct_gap_at": "Γ", "band_gap_with_spin_orbit_eV": 2.48}, "structure": {"cell": {"a": 6.752, "b": 4.168, "c": 8.669}, "sites": [["Br", "8f", 0, 0.1454, 0.1167]], "relaxed_in": "r²SCAN+rVV10", "starting_structure": "a measured one from the Crystallography Open Database"}, "ground_state": {"method": "r²SCAN+rVV10", "program": "dft", "energy_above_hull_meV_per_atom": 0, "band_gap_eV": 1.62, "magnetic_order": "none"}, "notes_on_the_results": {"notes": ["The gap with spin–orbit coupling is HSE06's, less the 0.03 eV that the coupling takes from the gap in r²SCAN on this structure.", "The remaining notes are on the crystal's structure and ground state.", "Its volume ends 5% smaller and its cell's b ends 7% shorter than in the measured structure from which it began. The calculation leaves out thermal and zero-point expansion.", "Learned potentials relaxed some other structures of this formula and put them higher, and DFT didn't calculate them, so one may still be lower."]}, "run_times": {"this_property": ["HSE06 single point with band energies (4 atoms, 108 k-points, bands at 8 k-points): 9 s on 16 vCPUs (AMD EPYC).", "r²SCAN single point, 2 runs (4 atoms): 5 s (108 k-points) and 7 s (288 k-points) on 4 vCPUs (AMD EPYC).", "r²SCAN single point with band energies, 2 runs (4 atoms, 108 k-points): 6 s (bands at 62 k-points) and 7 s (bands at 98 k-points) on 4 vCPUs (AMD EPYC).", "r²SCAN+SOC single point with band energies (4 atoms, 108 k-points, with a search for the band edges over many further k-points): 7 s on 16 vCPUs (AMD EPYC).", "Together these used 5.9 vCPU-minutes.", "Of these, the runs added for a study of the band edges with spin–orbit coupling (methods run: r²SCAN, r²SCAN+SOC) used 3.5 vCPU-minutes.", "A calculation may also rest on runs that weren't added for it."]}}